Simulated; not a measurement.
{"formula": "YAgAs2", "space_group": "I4/mmm", "property": "optical response and colour of a metal", "method": {"name": "r²SCAN", "program": "dft", "known_error": "In our tests on 21 metals, its reflectance near 633 nm missed the measured one by 4 percentage points in the median, but by 19 to 28 in copper, TiN and AuAl₂, and in an earlier test by 38 in VN."}, "notes": ["The spectrum is that of independent particles, without local fields or spin–orbit coupling. The free electrons' damping isn't calculated, but taken as 0.1 eV. The transitions between bands are smeared by 0.1 eV, and their lifetimes, which would smooth peaks and dips, are left out.", "A reflectance is a flat surface's at normal incidence, and the colour is that of its mirror reflection in daylight. They and ε are means over polarisations. The film is free-standing and has that mean ε, and the sunlight is AM1.5G. The sphere is far smaller than the wavelength, and a value for a range is a mean over photon energy. The dip is the lowest clear local minimum from 390 to 750 nm, and its place is only rough.", "r²SCAN puts the filled d bands of Ag too high, so any transitions from them begin too low, in a true metal by some tenths of an eV.", "The lowest plasmon is taken as the first energy at which ε₁ rises through zero with an ε₂ under 2, or under 5 if that zero is sharp. The strongest peak of energy loss can lie far higher. Over 8 eV ε₁ often grazes zero, so the plasmon can be many eV wide, and another zero could have counted. Its energy hasn't been tested against measurement."], "caution": "The crystal's structure or ground state is in some doubt; see the notes after the results.", "structure": {"cell": {"a": 3.948, "c": 21.104}, "sites": [["Y", "4e", 0, 0, 0.1121], ["Ag", "4d", 0, 0.5, 0.25], ["As", "4c", 0, 0.5, 0], ["As", "4e", 0, 0, 0.3422]], "relaxed_in": "r²SCAN", "starting_structure": "a calculated one from the Alexandria database"}, "values": {"unscreened_plasma_energy_of_free_electrons_eV": 5.05, "least_unscreened_plasma_energy_over_polarisations_eV": 1.1, "polarisation_of_plasmon_and_onset": "across c", "lowest_plasmon_eV": 15.84, "interband_onset_eV": null, "reflectance_percent": {"450 nm": 44, "550 nm": 46, "633 nm": 48, "650 nm": 48}, "permittivity_at_633_nm": {"ε1": 5.2, "ε2": 13}, "dip_in_reflectance": {"wavelength_nm": 480, "reflectance_percent": 41}, "interband_ε2": {"0.5 eV": 14, "0.75 eV": 8.7, "1 eV": 11, "1.25 eV": 10, "1.5 eV": 10, "2 eV": 13, "3 eV": 14, "5 eV": 8.1}, "colour_CIELAB": {"L*": 73, "a*": 3, "b*": 2, "C*": 3}, "sunlight_absorbed_by_an_opaque_piece_percent": 48, "daylight_through_a_10_nm_film_percent": 33, "width_of_hyperbolic_range_eV": 0.83, "absorption_of_a_small_sphere_in_water_um2_per_um3": {"400 to 700 nm": 15, "700 to 1350 nm": 6.6}, "mean_interband_ε2_from_800_to_2500_nm": 11}, "ground_state": {"method": "r²SCAN", "program": "dft", "energy_above_hull_meV_per_atom": 65, "magnetic_order": "none"}, "notes_on_the_results": {"notes": ["The free electrons' plasma energy is 5.05 eV (6.1 across c and 1.1 along c). The plasmon is given for light polarised across c, where the crystal conducts best. That polarisation's ε₁ first rises through zero at 2.33 eV, but with an ε₂ of 9.8 that is too damped to count as a plasmon. The lowest zero that is sharp, or has little loss, is the plasmon at 15.84 eV.", "Up to 8 eV, the mean ε₂ of the transitions between bands has local peaks of 16 at 2.8 eV and 14 at 4.0 eV. For light polarised across c, the ε₂ of the transitions between bands is already over 1 at 0.3 eV, the lowest energy that is looked at, so no onset is given. A clear window, in which it stays under 1 just above the plasmon, is looked for only where the plasmon lies under 5 eV.", "At 633 nm, by axis, ε is −1.7 + 13i across c and 19 + 13i along c. Depending on the polarisation, it reflects 50% across c and 45% along c, a contrast of 5 points.", "The absorption of a small sphere of it in water has no strong, clear peak between 0.5 and 5 eV, but rises to 63 μm² per μm³ by 5 eV. The sphere's plasmon needs ε₁ near −3.5 and a small ε₂.", "From 0.31 eV to 1.14 eV the crystal is hyperbolic: ε₁ is negative for one polarisation and positive for another, and in both larger in size than ε₂. The loss matters least at 0.39 eV, where ε is −211 + 73i across c and 13 + 4.2i along c. Its lower end is set by the positive ε₁, and just beyond it ε is 6.9 + 6.9i along c. Its upper end is set by the negative ε₁, and just beyond it ε is −15 + 15i across c.", "The remaining notes are on the crystal's structure and ground state.", "Another structure of this formula, one built by analogy with a form of SmAgAs₂, in space group Pnma, lies 21 meV per atom below the crystal."]}, "run_times": {"this_property": ["r²SCAN single point with independent-particle optics (8 atoms, 400 k-points, 100-point k-mesh for the optics, 119 bands, k·p interpolation between the k-points): 3.1 min on 4 vCPUs (Intel Xeon)."]}}